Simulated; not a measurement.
{"formula": "K2PbCr2O8", "space_group": "R-3m", "property": "Seebeck coefficient against doping and temperature", "of": {"carriers": "holes"}, "method": {"name": "Boltzmann equation at a constant relaxation time, on HSE06's bands with spin–orbit coupling, as our own script fitted them to its levels and r²SCAN's", "program": "The DFT code and BoltzTraP2 26.3.1", "known_error": "In our only tests with gaps over 1 eV in r²SCAN, on three oxides and TiCoSb, whose gaps reach 2.2 eV, it fell short of all 14 measured coefficients, typically by a third."}, "notes": ["BoltzTraP2 interpolated the bands from 134 k-points that symmetry leaves distinct, and misses further points near the edges by about 3 meV.", "Each mass is that of one parabolic band with as many holes and the same conductivity or Seebeck coefficient.", "The values without an axis are for grains of all orientations side by side.", "While one sign of carrier conducts, the coefficient depends on how the relaxation time changes with energy, and not on its length. The second set of values has scattering in proportion to the density of states, which in doped crystals missed measurements by more, nearly always falling short, and sometimes had the wrong sign.", "Doping only moves the Fermi level in the static crystal's bands, which is crude at 10²¹ per cm³. Phonon drag and polarons are left out, and whether the crystal can be so doped or so heated isn't calculated.", "The remaining notes are on the crystal's structure and ground state.", "In a chromate or an alkali metal's vanadate, the gap in r²SCAN can be too wide, as four were by 15 to 23% in our tests.", "With spin–orbit coupling a gap in r²SCAN is usually too narrow, so it needn't be nearer the real one than the gap without."], "caution": "Some of these results are doubtful; see the notes after them.", "values": {"net_doping_per_cm3": [1e+18, 1e+19, 1e+20, 1e+21], "seebeck_coefficient_microvolt_per_K": {"300 K": [793, 595, 396, 194], "600 K": [819, 620, 421, 219], "900 K": [830, 632, 433, 230]}, "seebeck_coefficient_with_scattering_by_density_of_states_microvolt_per_K": {"300 K": [817, 619, 421, 228], "600 K": [892, 694, 495, 297], "900 K": [908, 709, 511, 309]}, "seebeck_coefficient_by_axis_microvolt_per_K": {"a": {"300 K": [781, 582, 384, 182], "600 K": [811, 612, 414, 212], "900 K": [827, 629, 430, 229]}, "c": {"300 K": [808, 610, 411, 207], "600 K": [827, 628, 429, 226], "900 K": [832, 634, 435, 232]}}, "conductivity_over_relaxation_time_1e18_per_ohm_m_s": {"300 K": [0.0052, 0.052, 0.51, 5.0], "600 K": [0.0044, 0.044, 0.43, 4.2], "900 K": [0.0038, 0.038, 0.38, 3.7]}, "conductivity_over_relaxation_time_by_axis_1e18_per_ohm_m_s": {"a": {"300 K": [0.0043, 0.043, 0.42, 4.0], "600 K": [0.0033, 0.033, 0.33, 3.1], "900 K": [0.0028, 0.028, 0.28, 2.7]}, "c": {"300 K": [0.0069, 0.069, 0.7, 7.0], "600 K": [0.0064, 0.064, 0.64, 6.3], "900 K": [0.0058, 0.058, 0.58, 5.7]}}, "fermi_level_below_the_valence_band_top_eV": {"300 K": [-0.19, -0.13, -0.07, 0.0], "600 K": [-0.41, -0.29, -0.17, -0.04], "900 K": [-0.64, -0.46, -0.28, -0.09]}, "conductivity_mass_in_electron_masses": {"300 K": [5.5, 5.5, 5.5, 5.6], "600 K": [6.5, 6.5, 6.5, 6.7], "900 K": [7.3, 7.3, 7.4, 7.6]}, "seebeck_mass_in_electron_masses": {"300 K": [10, 10, 10, 9.1], "600 K": [6.2, 6.2, 6.2, 5.6], "900 K": [4.5, 4.5, 4.5, 4.1]}, "highest_power_factor_over_relaxation_time_1e10_W_per_m_K2_s": {"300 K": 19, "600 K": 20, "900 K": 20}, "doping_at_that_power_factor_per_cm3": {"300 K": 1e+21, "600 K": 1e+21, "900 K": 1e+21}, "seebeck_coefficient_at_that_power_factor_microvolt_per_K": {"300 K": 194, "600 K": 219, "900 K": 230}, "gap_of_these_bands_eV": 3.41}, "structure": {"cell": {"a": 5.693, "c": 20.885}, "sites": [["K", "6c", 0, 0, 0.1983], ["Pb", "3a", 0, 0, 0], ["Cr", "6c", 0, 0, 0.4006], ["O", "6c", 0, 0, 0.3231], ["O", "18h", 0.1584, 0.8416, 0.5739]], "relaxed_in": "r²SCAN", "starting_structure": "a calculated one from the Materials Cloud three-dimensional crystals database, as copied in the data set Massive Atomic Diversity"}, "ground_state": {"method": "r²SCAN", "program": "dft", "energy_above_hull_meV_per_atom": 0, "magnetic_order": "none"}, "notes_on_the_results": {"notes": ["The holes are so heavy that they may hop rather than move in bands, which the calculation assumes.", "The bands are r²SCAN's, corrected by a fit to HSE06's own levels at 35 k-points. Near the edges the fit misses a point that is left out of it by about 7 meV, on average.", "The bands have a gap of 3.41 eV, against a gap of 2.48 eV in r²SCAN with spin–orbit coupling.", "Within 0.3 eV of their top, the valence bands have maxima at a point near k = (0.26, 0.26, 1.5) (2 valleys). Here k is in the reciprocal axes of the conventional cell. Valleys with a barrier of under 15 meV between them count as one.", "The highest power factor is sought among the dopings of 10¹⁷ to 10²¹ per cm³ that give the coefficient the carriers' own sign, and leave the Fermi level within 0.5 eV of the gap. At 300, 600 and 900 K it is still rising at one of those limits."]}, "run_times": {"this_property": ["r²SCAN+SOC single point with band energies, 6 runs (13 atoms, 4×4×4 k-mesh): from 6 s (bands at 9 k-points) to 22 s (bands at 69 k-points) on 16 vCPUs (Intel Xeon), summing to 70 s.", "Gaussian-process model of a hybrid's correction to the bands, 3 runs: 1 s each on 4 vCPUs, summing to 3 s.", "HSE06+SOC single point with band energies, 2 runs (13 atoms, 25 k-points, light settings): 86 s (bands at 12 k-points) and 2.1 min (bands at 18 k-points) on 16 vCPUs (Intel Xeon).", "BoltzTraP2, band interpolation and Boltzmann transport (13 atoms, 11 bands, 134 irreducible k-points): 7 s on 4 vCPUs (Intel Xeon).", "BoltzTraP2, band interpolation and search for valleys (13 atoms, 11 bands, 134 irreducible k-points): 4 s on 4 vCPUs (Intel Xeon).", "Together these used 77 vCPU-minutes."]}}